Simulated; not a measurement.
{"formula": "Ag2As3", "space_group": "C2/m", "property": "Seebeck coefficient against doping and temperature", "of": {"carriers": "electrons"}, "method": {"name": "Boltzmann equation at a constant relaxation time, on HSE06's bands with spin–orbit coupling, as our own script fitted them to its levels and r²SCAN's", "program": "The DFT code and BoltzTraP2 26.3.1", "known_error": "In our tests on 16 doped crystals with gaps under 1 eV in r²SCAN, it missed 66 measured coefficients by 20 μV/K in the median, and nine in ten by under 70."}, "notes": ["BoltzTraP2 interpolated the bands from 573 k-points that symmetry leaves distinct, and misses further points near the edges by about 2 meV.", "Each mass is that of one parabolic band with as many electrons and the same conductivity or Seebeck coefficient. Those are of the electrons alone, and count the undoped crystal's own among them.", "The values without an axis are for grains of all orientations side by side. In so low a symmetry the axes are the conductivity's principal ones, which are found anew at each doping and temperature.", "While one sign of carrier conducts, the coefficient depends on how the relaxation time changes with energy, and not on its length. The second set of values has scattering in proportion to the density of states, which in doped crystals missed measurements by more, nearly always falling short, and sometimes had the wrong sign.", "Doping only moves the Fermi level in the static crystal's bands, which is crude at 10²¹ per cm³. Phonon drag and polarons are left out, and whether the crystal can be so doped or so heated isn't calculated."], "caution": "Some of these results are doubtful; see the notes after them.", "values": {"net_doping_per_cm3": [1e+18, 1e+19, 1e+20, 1e+21], "seebeck_coefficient_microvolt_per_K": {"300 K": [-457, -263, -102, -23], "600 K": [-551, -358, -177, -46], "900 K": [-323, -402, -225, -69]}, "seebeck_coefficient_with_scattering_by_density_of_states_microvolt_per_K": {"300 K": [-409, -218, -61, -10], "600 K": [-495, -300, -121, -19], "900 K": [-420, -348, -166, -29]}, "seebeck_coefficient_by_axis_microvolt_per_K": {"best conducting": {"300 K": [-463, -269, -111, -22], "600 K": [-562, -369, -187, -45], "900 K": [-324, -410, -232, -65]}, "second": {"300 K": [-450, -254, -85, -18], "600 K": [-529, -334, -149, -38], "900 K": [-389, -377, -195, -59]}, "third": {"300 K": [-462, -270, -121, -30], "600 K": [-577, -391, -212, -63], "900 K": [-179, -429, -264, -94]}}, "conductivity_over_relaxation_time_1e18_per_ohm_m_s": {"300 K": [0.11, 1.1, 10, 82], "600 K": [0.1, 1.0, 9.8, 78], "900 K": [0.25, 0.99, 9.3, 74]}, "conductivity_over_relaxation_time_by_axis_1e18_per_ohm_m_s": {"best conducting": {"300 K": [0.16, 1.6, 16, 150], "600 K": [0.16, 1.6, 16, 140], "900 K": [0.42, 1.7, 16, 130]}, "second": {"300 K": [0.14, 1.3, 12, 52], "600 K": [0.11, 1.1, 9.9, 51], "900 K": [0.22, 0.95, 8.5, 49]}, "third": {"300 K": [0.028, 0.27, 2.8, 43], "600 K": [0.03, 0.3, 3.2, 42], "900 K": [0.1, 0.35, 3.5, 41]}}, "undoped_seebeck_coefficient_microvolt_per_K": {"600 K": -280, "900 K": -209}, "undoped_seebeck_coefficient_with_scattering_by_density_of_states_microvolt_per_K": {"600 K": -573, "900 K": -395}, "undoped_seebeck_coefficient_by_axis_microvolt_per_K": {"best conducting": {"600 K": -248, "900 K": -206}, "second": {"600 K": -500, "900 K": -323}, "third": {"600 K": 69, "900 K": -13}}, "undoped_conductivity_over_relaxation_time_1e18_per_ohm_m_s": {"600 K": 0.01, "900 K": 0.21}, "undoped_conductivity_over_relaxation_time_by_axis_1e18_per_ohm_m_s": {"best conducting": {"600 K": 0.017, "900 K": 0.35}, "second": {"600 K": 0.0097, "900 K": 0.18}, "third": {"600 K": 0.0044, "900 K": 0.097}}, "undoped_carriers_of_each_sign_per_cm3": {"600 K": 7.2e+16, "900 K": 1.5e+18}, "fermi_level_above_the_conduction_band_bottom_eV": {"300 K": [-0.07, -0.01, 0.09, 0.38], "600 K": [-0.2, -0.08, 0.07, 0.37], "900 K": [-0.3, -0.18, 0.02, 0.36]}, "conductivity_mass_in_electron_masses": {"300 K": [0.26, 0.26, 0.28, 0.35], "600 K": [0.28, 0.28, 0.29, 0.36], "900 K": [0.29, 0.3, 0.3, 0.38]}, "seebeck_mass_in_electron_masses": {"300 K": [0.75, 0.76, 0.79, 0.76], "600 K": [0.81, 0.81, 0.84, 0.78], "900 K": [0.84, 0.84, 0.86, 0.79]}, "highest_power_factor_over_relaxation_time_1e10_W_per_m_K2_s": {"300 K": 11, "600 K": 34, "900 K": 56}, "doping_at_that_power_factor_per_cm3": {"300 K": 3e+20, "600 K": 2e+20, "900 K": 3e+20}, "seebeck_coefficient_at_that_power_factor_microvolt_per_K": {"300 K": -64, "600 K": -121, "900 K": -149}, "with_a_coefficient_of_at_least_100_microvolt_per_K": {"highest_power_factor_over_relaxation_time_1e10_W_per_m_K2_s": {"300 K": 11}, "doping_at_that_power_factor_per_cm3": {"300 K": 1e+20}, "seebeck_coefficient_at_that_power_factor_microvolt_per_K": {"300 K": -102}}, "gap_of_these_bands_eV": 0.75}, "structure": {"cell": {"a": 6.261, "b": 15.737, "c": 5.025, "beta": 111.74}, "sites": [["Ag", "4e", 0.25, 0.25, 0], ["Ag", "4h", 0, 0.0974, 0.5], ["As", "4i", 0.3016, 0, 0.9992], ["As", "8j", 0.187, 0.3772, 0.6903]], "relaxed_in": "r²SCAN", "starting_structure": "a calculated one from the Alexandria database"}, "ground_state": {"method": "r²SCAN", "program": "dft", "energy_above_hull_meV_per_atom": 56, "magnetic_order": "none"}, "notes_on_the_results": {"notes": ["The bands are r²SCAN's, corrected by a fit to HSE06's own levels at 41 k-points. Near the edges the fit misses a point that is left out of it by about 8 meV, on average.", "The bands have a gap of 0.75 eV, against a gap of 0.44 eV in r²SCAN with spin–orbit coupling.", "Within 0.3 eV of their bottom, the conduction bands have minima at a point near k = (0.35, 0.68, 0.19) (4 valleys), at the zone-boundary point k = (0, 0, 0.5) (one valley, 0.09 eV higher) and at a point near k = (0.19, 0, −0.35) (2 valleys, 0.21 eV higher). Here k is in the reciprocal axes of the conventional cell. Valleys with a barrier of under 15 meV between them count as one.", "The undoped crystal's own electrons and holes change the coefficient by 10 μV/K or more up to 10¹⁹ per cm³ at 900 K, and the second set's often at heavier doping and lower temperature too. Those values hang on the gap, and on giving electrons and holes the same relaxation time.", "The undoped values hang on the gap, and the coefficient above all on the assumption that electrons and holes have the same relaxation time. At 600 K they hold only for a perfect crystal, since a real one's defects can outnumber so few carriers. At 300 K the gap is too wide for the sums to give them.", "The highest power factor is sought among the dopings of 10¹⁷ to 10²¹ per cm³ that give the coefficient the carriers' own sign, and leave the Fermi level within 0.5 eV of the gap. At 300 K its coefficient is under 100 μV/K in size, so the carriers' own conduction of heat would leave a poor thermoelectric.", "The remaining notes are on the crystal's structure and ground state.", "In r²SCAN, a gap as narrow as this crystal's is often half the real one, or less."]}, "run_times": {"this_property": ["r²SCAN+SOC single point with band energies, 11 runs (10 atoms, 80 k-points): from 8 s (bands at 5 k-points) to 51 s (bands at 33 k-points) on 16 vCPUs, summing to 5.3 min.", "Gaussian-process model of a hybrid's correction to the bands, 3 runs: 1 s each on 4 vCPUs (AMD EPYC), summing to 3 s.", "HSE06+SOC single point with band energies, 3 runs (10 atoms, 24 k-points, light settings): from 97 s (bands at 9 k-points) to 2.2 min (bands at 12 k-points) on 32 vCPUs (Intel Xeon), summing to 5.7 min.", "BoltzTraP2, band interpolation and Boltzmann transport (10 atoms, 7 bands, 573 irreducible k-points): 12 s on 4 vCPUs (AMD EPYC).", "BoltzTraP2, band interpolation and search for valleys (10 atoms, 7 bands, 573 irreducible k-points): 9 s on 4 vCPUs (AMD EPYC).", "Together these used 4.5 vCPU-hours."]}}